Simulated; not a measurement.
{"formula": "Ca4Mg4Fe3H22", "space_group": "P-43m", "property": "Bader charges", "method": {"name": "r²SCAN, with Bader's analysis of the density", "program": "our DFT code", "known_error": "In our tests on over 100 crystals, our DFT code's and VASP's mean charges of an element differed by 0.01 e in the median, and by about 0.3 e at most, in perchlorates, where our DFT code's match a calculation with all the electrons."}, "notes": ["Sites are numbered by element in the order of the structure's list, and are given only where an element's atoms differ by 0.05 e or more.", "A Bader charge is not an oxidation state: in a salt it's usually smaller, and in an alloy it also counts how the atoms share the space.", "Our own script averages the atoms' charges, and gives any maximum of the density on a bond between two like atoms of a non-metal or metalloid to those atoms.", "The remaining notes are on the crystal's structure and ground state.", "The gap in r²SCAN is typically 20 to 30% too narrow, by our tests."], "values": {"mean_charges_e": {"Ca": 1.5, "Mg": 1.68, "Fe": 0.23, "H": -0.61}, "charges_of_unlike_sites_e": {"H1": -0.78, "H2": -0.61, "H3": -0.55}, "mean_basin_volumes_Å3": {"Ca": 12.9, "Mg": 5.5, "Fe": 11.5, "H": 8.4}}, "structure": {"cell": {"a": 6.635}, "sites": [["Ca", "4e", 0.2075, 0.2075, 0.2075], ["Mg", "4e", 0.711, 0.711, 0.711], ["Fe", "3c", 0, 0.5, 0.5], ["H", "4e", 0.8712, 0.8712, 0.8712], ["H", "6g", 0.2363, 0.5, 0.5], ["H", "12h", 0.263, 0.5, 0]], "relaxed_in": "r²SCAN", "starting_structure": "a calculated one from the Materials Project"}, "ground_state": {"method": "r²SCAN", "program": "our DFT code", "energy_above_hull_meV_per_atom": 0, "magnetic_order": "none"}, "run_times": {"this_property": ["Our DFT code, r²SCAN single point with Bader charges (33 atoms, 128 k-points): 35 s on 4 vCPUs (AMD EPYC)."]}}